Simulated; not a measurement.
{"material": "monolayer PtS₂ on Ti(10-11)", "family": "contacts to monolayer semiconductors", "design": {"channel": "PtS2", "contact": "Ti", "face": "(10-11)"}, "method": "r²SCAN+rVV10 with PAW at 420 eV and 0.1 eV of Gaussian smearing relaxes one sheet on a slab at least 6.5 Å thick, from a structure that the learned potential PET-MAD has chosen and relaxed. A metal's values are the mean of two thicknesses. The free sheet's band edges are HSE06's, with spin–orbit shifts from r²SCAN in VASP.", "check_against_measurements": {"summary": "Against published spectra of 18 monolayers on clean conductors (such as those of Bruix et al.), hole barriers were 0.20 eV off (root mean square, and 0.64 at worst), and the change from one channel to another 0.13 eV off, while three monolayer transistors' electron barriers (Xing et al. and Liu et al.) were 0.16 to 0.63 eV under the calculated ones. The change from one contact to another is much less sure: in those spectra it was 0.23 eV off, no better than predicting no change (0.20), and in devices, mostly of thicker flakes that were calculated as one sheet, it was 0.34 eV off against 0.42, a gain that rests on one laboratory's series, with only 5 of 14 large calculated changes measured at half their size or more. One more measured contact gave no result, as its relaxation didn't settle. A later comparison, with one spectrum each of MoSSe, WSSe, PtTe₂, phosphorene, arsenene and PbI₂ (such as that of Sakano et al.), was worse: their hole barriers were 0.38 eV off (0.73 for phosphorene), and a change of channel 0.41 eV, against 0.73 for predicting none. Beyond those, only the dichalcogenides of Mo and W, PtSe₂, InSe and GaSe were compared. The other properties, the metallic compounds and most of the other contacts weren't.", "properties": {"electron barrier": {"bar": "missed, with an error of 0.23 eV in a change of contact in spectra, against 0.20 for predicting no change, though it met the bar in devices and, over all the spectra, for a change of channel", "least_change_taken_as_resolved": "0.45 eV"}, "hole barrier": {"bar": "missed, with an error of 0.23 eV in a change of contact in spectra, against 0.20 for predicting no change, though it met the bar in devices and, over all the spectra, for a change of channel", "least_change_taken_as_resolved": "0.45 eV"}}, "failed": {"a barrier's change between two contacts, against spectra": "an error in a change of 0.23 eV, against a bar of 0.40 and 0.20 for predicting no change, though it beat that against devices"}}, "no_result": "The atoms were still rearranging after 58 steps of relaxation.", "run_times": ["starting structure from the learned potential PET-MAD, 2 runs (50 to 58 atoms): 47 to 49 s each on 16 vCPUs (Intel Xeon).", "r²SCAN+rVV10 relaxation in our DFT code, 6 runs (50 to 58 atoms): 866 to 1,807 s each on 16 vCPUs (AMD EPYC, Intel Xeon)."]}